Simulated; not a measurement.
{"formula": "Sc2TaRh9", "space_group": "P4/mmm", "property": "optical response and colour of a metal", "method": {"name": "r²SCAN", "program": "dft", "known_error": "In our tests on 21 metals, its reflectance near 633 nm missed the measured one by 4 percentage points in the median, but by 19 to 28 in copper, TiN and AuAl₂, and in an earlier test by 38 in VN."}, "notes": ["The spectrum is that of independent particles, without local fields or spin–orbit coupling. The free electrons' damping isn't calculated, but taken as 0.1 eV. The transitions between bands are smeared by 0.1 eV, and their lifetimes, which would smooth peaks and dips, are left out.", "A reflectance is a flat surface's at normal incidence, and the colour is that of its mirror reflection in daylight. They and ε are means over polarisations. The film is free-standing and has that mean ε, and the sunlight is AM1.5G. The sphere is far smaller than the wavelength, and a value for a range is a mean over photon energy. The dip is the lowest clear local minimum from 390 to 750 nm, and its place is only rough.", "The lowest plasmon is taken as the first energy at which ε₁ rises through zero with an ε₂ under 2, or under 5 if that zero is sharp. The strongest peak of energy loss can lie far higher. Over 8 eV ε₁ often grazes zero, so the plasmon can be many eV wide, and another zero could have counted. Its energy hasn't been tested against measurement."], "values": {"unscreened_plasma_energy_of_free_electrons_eV": 5.21, "least_unscreened_plasma_energy_over_polarisations_eV": 5.03, "polarisation_of_plasmon_and_onset": "none, as they are those of the mean ε", "lowest_plasmon_eV": 9.8, "interband_onset_eV": null, "reflectance_percent": {"450 nm": 52, "550 nm": 59, "633 nm": 67, "650 nm": 69}, "permittivity_at_633_nm": {"ε1": -12, "ε2": 24}, "dip_in_reflectance": {"wavelength_nm": 440, "reflectance_percent": 51}, "interband_ε2": {"0.5 eV": 55, "0.75 eV": 43, "1 eV": 66, "1.25 eV": 64, "1.5 eV": 44, "2 eV": 23, "3 eV": 20, "5 eV": 9.0}, "plasmonic_quality_−ε1/ε2_at_633_nm": 0.49, "colour_CIELAB": {"L*": 82, "a*": 2, "b*": 7, "C*": 8}, "sunlight_absorbed_by_an_opaque_piece_percent": 33, "daylight_through_a_10_nm_film_percent": 19, "width_of_hyperbolic_range_eV": 0.0, "absorption_of_a_small_sphere_in_water_um2_per_um3": {"400 to 700 nm": 12, "700 to 1350 nm": 2.7}, "mean_interband_ε2_from_800_to_2500_nm": 55}, "structure": {"cell": {"a": 3.884, "c": 11.676}, "sites": [["Sc", "2g", 0, 0, 0.3325], ["Ta", "1a", 0, 0, 0], ["Rh", "1c", 0.5, 0.5, 0], ["Rh", "2e", 0, 0.5, 0.5], ["Rh", "2h", 0.5, 0.5, 0.3324], ["Rh", "4i", 0, 0.5, 0.1612]], "relaxed_in": "r²SCAN", "starting_structure": "a guess, made by putting other elements into another crystal's structure, and relaxing or resizing it with learned potentials"}, "ground_state": {"method": "r²SCAN", "program": "dft", "energy_above_hull_meV_per_atom": 12, "magnetic_order": "none"}, "notes_on_the_results": {"notes": ["The free electrons' plasma energy is 5.21 eV (5.3 across c and 5.0 along c). The mean ε₁ first rises through zero at 0.77 eV, but with an ε₂ of 51 that is too damped to count as a plasmon. The lowest zero that is sharp, or has little loss, is the plasmon at 9.80 eV.", "Up to 8 eV, the mean ε₂ of the transitions between bands has local peaks of 72 at 1.1 eV and 24 at 3.6 eV. It is already over 1 at 0.3 eV, the lowest energy that is looked at, so no onset is given. A clear window, in which it stays under 1 just above the plasmon, is looked for only where the plasmon lies under 5 eV.", "At 633 nm, depending on the polarisation, it reflects 66% across c and 69% along c, a contrast of 2 points by the unrounded values.", "The absorption of a small sphere of it in water has no strong, clear peak between 0.5 and 5 eV, but rises to 48 μm² per μm³ by 5 eV. The sphere's plasmon needs ε₁ near −3.5 and a small ε₂.", "From 2.49 eV to 2.79 eV, ε₁ is negative for one polarisation and positive for another, and that is the widest of several such stretches. But to count as hyperbolic it has to be larger in size than ε₂ in both, and no such range is 0.05 eV wide. Within that stretch it comes nearest at 2.74 eV, where ε is −0.97 + 17i across c and 0.99 + 18i along c."]}, "run_times": {"this_property": ["r²SCAN single point with independent-particle optics (12 atoms, 324 k-points, 162-point k-mesh for the optics, 213 bands, k·p interpolation between the k-points): 3.1 min on 4 vCPUs (AMD EPYC)."]}}